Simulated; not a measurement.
{"formula": "CuInZrSe3", "space_group": "Cmcm", "property": "point defect", "of": {"defect": "Zr vacancy"}, "method": {"name": "r²SCAN supercell at one k-point, searched from several starting structures in PBEsol, corrected for its size, and set against HSE06's band edges", "program": "VASP 6.6.1, with our DFT code for the band edges and the permittivity, and pydefect 0.10.1 for the correction"}, "notes": ["Charges from +2 to −4 were calculated, in a supercell of 60 atoms whose images lie 10.1 Å apart. There, at one mean-value k-point, away from Γ, VASP relaxed 22 defect structures with PBEsol, and then, with r²SCAN, the best at each charge that the defect held. A relaxation stops, often at its first step in the second functional, once it is predicted to gain under 4 meV more in the first or 8 meV in the second, and that gain is counted. One that runs out of steps may have up to 50 meV left. The size correction (after Kumagai and Oba) uses a static permittivity of 40 to 75 by axis, from our DFT code's perturbation theory with r²SCAN. That functional gives this crystal a direct gap of only 0.44 eV, so the permittivity is a rough one, from a coarse k-mesh that avoids the points of high symmetry.", "At a charge of −2 or above, the vacancy's holes can bond the anions around it in many ways. So further starting structures brought those anions together, or moved one towards the empty site. The most promising new structures, if any, were also relaxed in r²SCAN, and count where it finds them clearly lower. A still lower one isn't ruled out.", "Only the nearest neighbours are listed, so longer bonds may be left out.", "The remaining notes are on the crystal's structure and ground state.", "r²SCAN puts Cu's and Ag's filled d levels too high, so such a compound's gap is typically 0.6 to 1.1 eV too narrow, and can close."], "caution": "Some of these results are doubtful; see the notes after them.", "structure": {"cell": {"a": 3.845, "b": 14.425, "c": 10.137}, "sites": [["Cu", "4c", 0, 0.4647, 0.25], ["In", "4c", 0, 0.749, 0.25], ["Zr", "4a", 0, 0, 0], ["Se", "4c", 0, 0.0691, 0.25], ["Se", "8f", 0, 0.3716, 0.0532]], "relaxed_in": "r²SCAN", "starting_structure": "a calculated one from the Alexandria database"}, "values": {"host_band_gap_eV": 0.79, "stable_charges": [0, -1, -2, -3, -4], "transition_levels": [{"charges": "0/-1", "above_valence_band_eV": 0.0, "below_conduction_band_eV": 0.79, "kind": "shallow acceptor"}, {"charges": "-1/-2", "above_valence_band_eV": 0.0, "below_conduction_band_eV": 0.78, "kind": "shallow acceptor"}, {"charges": "-2/-3", "above_valence_band_eV": 0.01, "below_conduction_band_eV": 0.78, "kind": "shallow acceptor"}, {"charges": "-3/-4", "above_valence_band_eV": 0.02, "below_conduction_band_eV": 0.77, "kind": "shallow acceptor"}], "formation_energy_with_fermi_level_at_valence_band_top_eV": {"0": 2.62, "-1": 2.62, "-2": 2.63, "-3": 2.64, "-4": 2.66}, "formation_energy_with_fermi_level_in_mid_gap_eV": 1.08, "growth_for_these_energies": {"favours_the_defect": "most", "chemical_potentials_from_elements_at_0_K_eV": {"Zr": -2.99}, "in_equilibrium_with": ["the phases into which the crystal would decompose, in its place", "elemental Cu", "solid InSe from the Materials Project", "solid ZrSe₂ from the Materials Project", "solid CuInSe₂ from the Materials Project"]}, "opposite_growth": {"chemical_potentials_from_elements_at_0_K_eV": {"Zr": -2.26}, "in_equilibrium_with": ["the phases into which the crystal would decompose, in its place", "elemental Cu", "solid InSe from the Materials Project", "solid ZrSe₂ from the Materials Project", "solid Cu₇In₃ from the Materials Project"], "adds_to_formation_energy_eV": 0.73}}, "ground_state": {"method": "r²SCAN", "program": "our DFT code", "energy_above_hull_meV_per_atom": 51, "magnetic_order": "none"}, "notes_on_the_results": {"notes": ["Aligned by the mean electrostatic potential, HSE06's valence-band top lies 0.23 eV below r²SCAN's, and its conduction-band bottom 0.11 eV above r²SCAN's, whose gap is 0.44 eV with the supercell's settings. Unless it is said below, a deep level stays put while those edges move, so its depth changes by that edge's shift.", "The level (0/−1) is shallow: no deeper state of its hole was found by a search that began in PBEsol, and a hydrogen-like model with a calculated band mass of 0.28 free-electron masses binds it by under 0.01 eV. The level (−1/−2) is shallow: no deeper state of its hole was found by a search that began in PBEsol, and a hydrogen-like model with a calculated band mass of 0.28 free-electron masses binds it by under 0.01 eV. The level (−2/−3) is shallow: no deeper state of its hole was found by a search that began in PBEsol, and a hydrogen-like model with a calculated band mass of 0.28 free-electron masses binds it by under 0.01 eV. The level (−3/−4) is shallow: no deeper state of its hole was found by a search that began in PBEsol, and a hydrogen-like model with a calculated band mass of 0.28 free-electron masses binds it by roughly 0.017 eV.", "At a charge of −4, its 6 nearest Se (at first 2.72 Å away) move by up to 0.2 Å outwards and 0.1 Å inwards, and its 4 nearest Cu (at first 3.22 Å away) move about 0.1 Å outwards.", "At a charge of 0 it or the atoms near it can rearrange, but the best such structure that was found misses being stable by 0.66 eV where it comes nearest: one Se atom nearby moves 1.9 Å towards the site, and then has 2 Cu at 2.41 to 2.83 Å, 1 Se at 2.42 Å and 1 Zr at 2.77 Å.", "These energies put the crystal 51 meV per atom above its competing phases of other formulas, so it is taken as level with them, which narrows the chemical potentials' range or fixes them.", "With the Fermi level less than 0.12 eV below the conduction-band bottom its energy is below zero, so it would form until it had pushed the Fermi level back. No growth is in equilibrium with so unstable a crystal. Its own atoms' chemical potentials are on average 0.05 eV higher than those that are used, and one element's may be many times that, which would shift the formation energies, but not the levels."], "on_the_method": {"known_error": "This sort of defect wasn't checked systematically, but donors' levels deeper than 0.1 eV were 0.4 eV from measured ones on average, and anion vacancies' 0.6 eV; formation energies were 0.5 eV off for Schottky and Frenkel pairs, nearly all in halides, and a like calculation of neutral oxygen vacancies was 0.8 eV off."}}, "run_times": {"this_property": ["Our DFT code, r²SCAN single point, 2 runs (12 atoms): 12 s (48 k-points) and 21 s (144 k-points) on 4 vCPUs (AMD EPYC).", "Our DFT code, HSE06 single point with band energies (12 atoms, 81 k-points, bands at 4 k-points): 4.2 min on 16 vCPUs (AMD EPYC).", "Our DFT code, HSE06 single point (12 atoms, 81 k-points): 1.8 min on 16 vCPUs (AMD EPYC).", "Our DFT code, r²SCAN single point with band energies (12 atoms, 80 k-points, bands at 4 k-points): 17 s on 4 vCPUs (AMD EPYC).", "Our DFT code, r²SCAN DFPT permittivity and Born charges with their ground state (12 atoms, 48 k-points): 4.4 min on 16 vCPUs (AMD EPYC).", "Our DFT code, r²SCAN DFPT Γ-point phonons with their ground state (12 atoms, 48 k-points): 22 min on 16 vCPUs (AMD EPYC).", "pydefect, finite-size charge corrections, 21 runs: 2 to 3 s each on 4 vCPUs, summing to 46 s.", "Its runs, timed or not, include those on the perfect crystal, and any on an element, but not those behind its hull of competing phases."]}}